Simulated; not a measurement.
{"material": "perovskite SrHfO₃ with 1 Zn for Hf and 2 La for Sr in 8 formula units, in the lowest arrangement found, stress-free", "wanted": "its permittivity, soft modes and gap, as a capacitor's dielectric", "series": ["perovskite SrMO₃ with 1 Zn for M and 2 La for Sr in 8 formula units, in the lowest arrangement found, stress-free: M changes", "perovskite SrHfO₃ with 1 M for Hf and 2 La for Sr in 8 formula units, in the lowest arrangement found, stress-free: M changes", "perovskite SrHfO₃ with 1 Zn for Hf in 8 formula units, made neutral, in the lowest arrangement found, stress-free: what makes it neutral changes", "perovskite AHfO₃ with 1 Zn for Hf and 2 La for A in 8 formula units, in the lowest arrangement found, stress-free: A changes"], "method": "Plane-wave PAW DFT in VASP 6.6.1 (a patched build, r10 and r13), at 0 K and without spin, in a neutral periodic cell, Sr₆La₂Hf₇ZnO₂₄. It has a cutoff of 600 eV, mostly the GW potentials, a correction for Pulay stress, and 8 k-points, moved a quarter of a step off Γ. The learned potential PET-MAD relaxed all 3 distinct arrangements of the added and missing atoms. It then searched for distortions from 40 shaken starts, and PBEsol relaxed its lowest 3 minima and went on from the lowest. As the cell repeats, its added La and Zn atoms form endless rows of sites under 4 Å apart. Each functional relaxed the atoms and the lattice itself, and went on downhill wherever a vibration at Γ was unstable, alone or with a strain, whose stiffness was taken from the learned potential. So only distortions with this cell's period were tried. Force constants are by central differences: along all 117 directions in PBEsol, and along the soft and polar ones (19 in r²SCAN+rVV10 and 20 in the LDA) in the others, with PBEsol's between the rest. Optical permittivities and Born charges are by perturbation theory, which VASP doesn't have for meta-GGAs. So each permittivity that is labelled r²SCAN+rVV10 has that functional's structure and forces, but PBEsol's optical part and Born charges on that structure. For fields of 1 MV/cm, the atoms are relaxed at fixed strain under the field's forces on their zero-field Born charges, with the symmetry that the field leaves. Gaps are on a finer mesh through Γ. A hybrid's is for the r²SCAN+rVV10 structure, as PBEsol's gap there plus the hybrid's change from it on a coarse mesh. The dielectric-dependent hybrid is PBE0 with its share of exact exchange set to 1 over PBEsol's mean optical permittivity there. In r²SCAN+rVV10 the force on an atom of Zn has a numerical ripple as it crosses the real-space grid. That was measured by sliding the whole crystal rigidly, at one k-point, and taken off the force constants, though some of it remains in the structure and in the values in a field. ", "definitions": "Permittivities are relative and at fixed strain, for one domain with classical ions at 0 K, and have no part from moving walls, hopping defects or carriers. a, b and c are the conventional axes of the ideal perovskite structure, as this cell deforms them. Where it shears them, values along a, b and c are along the three perpendicular directions that lie nearest to them. A mean is a third of the trace. A numerical range is for every force constant being 0.1 eV/Å² stiffer or softer, and a permittivity is given as over a value where a direction that carries a dipole is too flat to resolve. The permittivity between two fields is the change in electric displacement over the change in field, each applied to the relaxed cell. An axis's soft mode is the lowest transverse vibration that gives at least a tenth of the ions' permittivity along it, or else the one that gives most. Where several give about a tenth, a slight change in the forces can change which that is. A negative frequency is an imaginary one. A polar distortion is one that allows a polarisation which the ions on their ideal sites wouldn't, and may be only a dopant's off-centring. Shifts are from the nearest ideal sites, less the anions' mean shift. Their polarisation has no part from the electrons, and includes that of the atoms that move around a dopant or vacancy, which isn't ferroelectricity. Space groups hold within 0.012 Å, and coordinations are Hoppe's effective ones. A cell's framework is the bonds of the cations on Hf's sites, up to 1.3 times each one's mean length. The cell counts as its phase while it keeps most of the ideal framework's bonds, gains few others, and keeps roughly its shape, so it may be tilted, distorted, or rebuilt around a dopant.", "known_errors": ["Against measurements, where the first method is judged by marks that were set beforehand. In these checks alone, a cell with any polar distortion counts as having a 1/ε of 0, since none of the measured crystals is ferroelectric.", "1/ε of zirconates, hafnates, scandates and like perovskites at room temperature, in r²SCAN+rVV10, PBEsol and the LDA: 22 values are off by a mean 10%, 13% and 11%, or with signs −2.5%, −8% and −2.3% (mark 20%). That passes.", "1/ε between undoped oxides or their axes, in r²SCAN+rVV10, PBEsol and the LDA: 20 changes are off by 23%, 24% and 26% of their mean size (mark 50%); the sign is right in 20, 20 and 20 of 20 (mark 80%). That passes. Scored again afterwards, with each polar cell's own permittivity: 20 changes are off by 24%, 26% and 26% of their mean size; the sign is right in 20, 19 and 20 of 20.", "1/ε with doping or alloying, in rutile, perovskites and MgO, where Al in rutile has only a sign, in r²SCAN+rVV10, PBEsol and the LDA: 7 changes are off by 132%, 122% and 136% of their mean size (mark 50%); the sign is right in 8, 5 and 7 of 10 (mark 80%). That misses. Scored again afterwards, with each polar cell's own permittivity: 7 changes are off by 62%, 72% and 63% of their mean size; the sign is right in 8, 6 and 7 of 10.", "The permittivity in a field has no check against measurements for such oxides.", "Undoped oxides' soft modes at room temperature, in r²SCAN+rVV10, PBEsol and the LDA: 11 values are off by a mean 17%, 27% and 15%, or with signs −14%, −27% and −9% (mark 15%). That misses.", "Undoped oxides' lattice constants at room temperature, in r²SCAN+rVV10, PBEsol and the LDA: 12 values are off by a mean 0.2%, 0.3% and 1.2%, or with signs −0.2%, −0.3% and −1.2% (mark 0.5%). That passes.", "Undoped oxides' optical permittivity, which for the first method is PBEsol's on its structure, in r²SCAN+rVV10, PBEsol and the LDA: 7 values are off by a mean 15%, 16% and 15%, or with signs 15%, 16% and 15% (mark 10%). That misses.", "Undoped oxides' gaps, mostly optical ones, in HSE06, the dielectric-dependent hybrid, r²SCAN+rVV10, PBEsol and the LDA: 18 values are off by a mean 8%, 6%, 29%, 42% and 40%, or with signs −2.6%, 3.0%, −29%, −42% and −40% (mark 10%); 11 changes are off by 38%, 20%, 38%, 48% and 43% of their mean size (mark 50%); the sign is right in 10, 11, 10, 9 and 10 of 11 (mark 80%). That passes.", "A ferroelectric cell's permittivity is that of one frozen domain. So a dopant or strain that makes it more polar can lower it here, and yet raise it at room temperature, by bringing the Curie point nearer. No such permittivity has a check against measurements.", "A finer k-mesh moved a soft mode's force constant by up to 0.1 eV/Å² in rutile, anatase and SrTiO₃, which is about 3% of a permittivity of 100, and 30% of one of 1,000. Equivalent axes can differ by as much. Four cases were repeated whole on finer meshes, which moved their gaps by under 1%.", "In the first 63 repeats in Quantum ESPRESSO, with other potentials, PBEsol's 1/ε differed by a median 3%. Soft crystals differed more: KTaO₃'s permittivity was about 330 here and 2,500 there, and BaO's 109 and 75.", "A doped cell is one arrangement, and not an average over them. So the arrangement, and the cell's shape, can decide the sign of a change, and of a trend with the share.", "The learned potential slightly favours polar forms. Of the first 135 cells that were searched again from another seed, two ended lower, by 1 and 4 meV per formula unit. "], "static_permittivity_along_a_b_c": {"r²SCAN+rVV10": [27.4, 27.3, 27.4], "PBEsol": [30.1, 29.2, 29.1], "LDA": [28.3, 27.4, 27.2]}, "mean_static_permittivity": {"r²SCAN+rVV10": 27.3, "PBEsol": 29.5, "LDA": 27.7}, "principal_static_permittivities": {"r²SCAN+rVV10": [26.1, 26.5, 29.4], "PBEsol": [28.4, 28.8, 31.4], "LDA": [26.5, 26.8, 29.7]}, "optical_permittivity_along_a_b_c": {"PBEsol on the r²SCAN+rVV10 structure": [4.53, 4.57, 4.59], "PBEsol": [4.52, 4.57, 4.58], "LDA": [4.54, 4.59, 4.61]}, "along a (the most polarisable axis in PBEsol)": {"static_permittivity's_numerical_range": {"r²SCAN+rVV10": [26.7, 28.1], "PBEsol": [29.3, 31.1], "LDA": [27.5, 29.1]}, "permittivity_between_fields_of_±1_MV_per_cm": {"r²SCAN+rVV10": 27.4, "PBEsol": 30.1, "LDA": 28.3}, "polarisation_gained_in_each_field_uC_per_cm2": {"r²SCAN+rVV10": [2.34, 2.33], "PBEsol": [2.58, 2.57], "LDA": [2.42, 2.41]}, "energy_stored_in_each_field_J_per_cm3": {"r²SCAN+rVV10": [1.17, 1.16], "PBEsol": [1.3, 1.28], "LDA": [1.21, 1.2]}}, "soft_mode_along_a_b_c_per_cm": {"r²SCAN+rVV10": [134, 237, 234], "PBEsol": [127, 213, 226], "LDA": [132, 243, 243]}, "its_share_of_the_ions'_permittivity": {"r²SCAN+rVV10": [0.15, 0.08, 0.14], "PBEsol": [0.17, 0.07, 0.13], "LDA": [0.15, 0.1, 0.09]}, "the_cell's_lowest_and_highest_optical_vibration_per_cm": {"PBEsol": [58, 790]}, "gap_eV": {"r²SCAN+rVV10": 3.85, "PBEsol": 3.36, "LDA": 3.23, "HSE06": 5.13, "dielectric-dependent hybrid": 5.58}, "dielectric-dependent_hybrid's_share_of_exact_exchange": 0.219, "space_group": {"r²SCAN+rVV10": "P1, with a polar distortion", "PBEsol": "P1, with a polar distortion", "LDA": "P1, with a polar distortion"}, "a_b_c_A": {"r²SCAN+rVV10": [4.062, 4.069, 4.067], "PBEsol": [4.055, 4.065, 4.064], "LDA": [4.02, 4.03, 4.03]}, "angles_deg": {"r²SCAN+rVV10": [89.5, 90.1, 90.1], "PBEsol": [89.3, 90.1, 90.2], "LDA": [89.3, 90.1, 90.2]}, "volume_per_formula_unit_A3": {"r²SCAN+rVV10": 67.22, "PBEsol": 66.98, "LDA": 65.27}, "mean_polar_shift_of_Hf_along_a_b_c_A": {"r²SCAN+rVV10": [-0.003, -0.009, -0.008], "PBEsol": [-0.004, -0.011, -0.01], "LDA": [-0.003, -0.01, -0.009]}, "polarisation_of_the_ions'_shifts_by_formal_charges_uC_per_cm2": {"r²SCAN+rVV10": 4.1, "PBEsol": 4.7, "LDA": 4.4}, "mean_angle_at_the_anions_that_join_octahedra_deg": {"r²SCAN+rVV10": 155.1, "PBEsol": 154.0, "LDA": 153.6}, "what_explains_them_in_r²SCAN+rVV10": {"by_element": {"Sr": {"mean_bond_A": 2.664, "shortest_bond_A": 2.458, "coordination": 7.7, "largest_shift_A": 0.29, "mean_PBEsol_born_charge_along_a_b_c_e": [2.54, 2.6, 2.53]}, "La": {"mean_bond_A": 2.56, "shortest_bond_A": 2.364, "coordination": 7.5, "largest_shift_A": 0.35, "mean_PBEsol_born_charge_along_a_b_c_e": [3.85, 4.0, 4.35]}, "Hf": {"mean_bond_A": 2.077, "shortest_bond_A": 2.011, "coordination": 6.0, "largest_shift_A": 0.03, "mean_PBEsol_born_charge_along_a_b_c_e": [5.54, 5.57, 5.53]}, "Zn": {"mean_bond_A": 2.111, "shortest_bond_A": 2.073, "coordination": 5.9, "largest_shift_A": 0.04, "mean_PBEsol_born_charge_along_a_b_c_e": [2.64, 2.52, 2.61]}, "O": {"largest_shift_A": 0.54, "mean_PBEsol_born_charge_along_a_b_c_e": [-2.68, -2.71, -2.72]}}, "framework's_bonds": {"ideal": 48, "lost": 0, "new": 0}, "valence_edge": {"over_the_mean_potential_at_the_oxygen_cores_eV": 122.45, "elements'_shares": {"O": 0.72, "Zn": 0.23}}, "conduction_edge": {"over_the_mean_potential_at_the_oxygen_cores_eV": 126.3, "elements'_shares": {"Hf": 0.69, "La": 0.19, "O": 0.06, "Sr": 0.05}}}, "changes": {"from": "perovskite SrHfO₃, stress-free", "1000 over the mean static permittivity": {"r²SCAN+rVV10": 0.2, "PBEsol": 0.6, "LDA": 0.2, "methods_agree_on_the_sign": "too close to tell"}, "the permittivity between fields of ±1 MV/cm along the most polarisable axis": {"r²SCAN+rVV10": -0.7, "PBEsol": -1.3, "LDA": -0.9, "methods_agree_on_the_sign": "too close to tell"}, "the gap, in eV": {"r²SCAN+rVV10": -0.93, "PBEsol": -0.82, "LDA": -0.91, "HSE06": -0.73, "dielectric-dependent hybrid": -0.81, "methods_agree_on_the_sign": "yes"}}, "second_code": {"method": "PBEsol in Quantum ESPRESSO 7.5, with PseudoDojo's norm-conserving potentials at 100 Ry, on VASP's PBEsol structure and k-points. It has its own optical permittivity, Born charges and forces, with the ions free only along VASP's responses to fields. A negative inverse means that this structure is unstable there.", "1000_over_each_principal_static_permittivity": {"VASP": [31.9, 34.8, 35.3], "Quantum ESPRESSO": [30.7, 33.3, 33.8]}, "mean_optical_permittivity": {"VASP": 4.56, "Quantum ESPRESSO": 4.51}, "its_pressure_less_VASP's_GPa": -1.7}, "r²SCAN+rVV10_structure": {"cell_A": [[8.124, -0.01, -0.006], [-0.01, 8.137, 0.037], [-0.006, 0.037, 8.135]], "fractional_positions": {"Sr": "0.9928 0.9909 0.9783; 0.9954 0.9902 0.4870; 0.5094 0.0256 0.0027; 0.5119 0.0195 0.5284; 0.5040 0.5056 0.0119; 0.5060 0.5097 0.5175", "La": "0.9869 0.4751 0.9690; 0.9890 0.4709 0.4966", "Hf": "0.2509 0.2483 0.2495; 0.2534 0.2480 0.7497; 0.2505 0.7493 0.2501; 0.2504 0.7511 0.7492; 0.7480 0.2477 0.2493; 0.7479 0.7495 0.2499; 0.7481 0.7536 0.7492", "Zn": "0.7476 0.2464 0.7496", "O": "0.2796 0.2919 0.0010; 0.0008 0.3050 0.2208; 0.2050 0.9998 0.2142; 0.2050 0.2205 0.4993; 0.0047 0.2339 0.7941; 0.2844 0.9990 0.7890; 0.2034 0.7043 0.9999; 0.9990 0.7116 0.3037; 0.2879 0.4990 0.2915; 0.2907 0.7888 0.5000; 0.0010 0.7908 0.7204; 0.2045 0.5011 0.7111; 0.7250 0.2935 0.0045; 0.4990 0.2044 0.2763; 0.7902 0.9985 0.2147; 0.7963 0.2248 0.4948; 0.4968 0.2777 0.7131; 0.7173 0.9956 0.7858; 0.7927 0.7065 0.0006; 0.4997 0.7766 0.1971; 0.7154 0.5002 0.2900; 0.7109 0.7849 0.4985; 0.4990 0.7035 0.7785; 0.7991 0.5064 0.7132"}}, "run_times": ["a search with the learned potential PET-MAD (40 atoms): 221 s on 16 vCPUs (AMD EPYC).", "PBEsol permittivity and Born charges by perturbation theory in Quantum ESPRESSO (40 atoms): 4,111 s on 32 vCPUs (AMD EPYC).", "PBEsol forces on displaced atoms in Quantum ESPRESSO, 3 runs (40 atoms): 559 to 821 s each on 32 vCPUs (Intel Xeon)."]}